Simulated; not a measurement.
{"formula": "AcAlH6", "space_group": "R-3m", "property": "Bader charges", "method": {"name": "r²SCAN, with Bader's analysis of the density", "program": "our DFT code", "known_error": "In our tests on over 100 crystals, our DFT code's and VASP's mean charges of an element differed by 0.01 e in the median, and by about 0.3 e at most, in perchlorates, where our DFT code's match a calculation with all the electrons."}, "notes": ["A Bader charge is not an oxidation state: in a salt it's usually smaller, and in an alloy it also counts how the atoms share the space.", "Our own script averages the atoms' charges, and gives any maximum of the density on a bond between two like atoms of a non-metal or metalloid to those atoms.", "The values leave out spin–orbit coupling.", "The remaining notes are on the crystal's structure and ground state.", "The gap in r²SCAN is typically 20 to 30% too narrow, by our tests."], "structure": {"cell": {"a": 6.71, "c": 6.504}, "sites": [["Ac", "3a", 0, 0, 0], ["Al", "3b", 0, 0, 0.5], ["H", "18h", 0.1154, 0.8846, 0.6676]], "relaxed_in": "r²SCAN", "starting_structure": "a calculated one, made by putting other elements into a structure from the Materials Project or the Crystallography Open Database and relaxing it with the learned potential PET-OMat"}, "values": {"mean_charges_e": {"Ac": 2.08, "Al": 2.36, "H": -0.74}, "mean_basin_volumes_Å3": {"Ac": 22.9, "Al": 4.5, "H": 9.5}}, "ground_state": {"method": "r²SCAN", "program": "our DFT code", "energy_above_hull_meV_per_atom": 0, "magnetic_order": "none"}, "repeats": [{"of": "Bader's analysis", "report": ["The program critic2 divided VASP's r²SCAN density of our DFT code's structure among the atoms by Bader's method.", "Bader charges, in e, as each element's mean: Ac +2.07, Al +2.30 and H −0.73."]}], "run_times": {"this_property": ["Our DFT code, r²SCAN single point with Bader charges (8 atoms, 540 k-points): 11 s on 4 vCPUs (Intel Xeon)."]}}